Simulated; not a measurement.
{"formula": "HfZrPd2Au2In2", "space_group": "P-4m2", "property": "Mössbauer parameters", "of": {"nucleus": "197Au"}, "method": {"name": "r²SCAN", "program": "dft", "known_error": "Those of linear gold(I) were 11 to 38% too small, and those of square-planar gold(III) up to 1.9 mm/s off, most of all where the measured one is near zero."}, "notes": ["Spin–orbit coupling is left out, which can move the gradients at and beside Hf, Au and In. In our tests it moved some heavy elements' by next to nothing, and Bi's in Bi₂Se₃ by over half.", "The line was fitted to shifts from −1.47 to +2.45 mm/s, so one outside that range may be further off."], "structure": {"cell": {"a": 4.67, "c": 6.765}, "sites": [["Hf", "1a", 0, 0, 0], ["Zr", "1c", 0.5, 0.5, 0.5], ["Pd", "2g", 0, 0.5, 0.2422], ["Au", "2g", 0, 0.5, 0.7531], ["In", "1b", 0.5, 0.5, 0], ["In", "1d", 0, 0, 0.5]], "relaxed_in": "r²SCAN", "starting_structure": "a calculated one from the Open Quantum Materials Database"}, "values": {"sites": {"Au": {"isomer_shift_mm_per_s": null, "quadrupole_splitting_mm_per_s": 0.05}}}, "ground_state": {"method": "r²SCAN", "program": "dft", "energy_above_hull_meV_per_atom": 68, "magnetic_order": "none"}, "notes_on_the_results": {"notes": ["The parameters are for atoms at rest. Velocities are for the γ ray of 77.3 keV. The splitting has the sign of eQVzz, for the ground level's tabulated quadrupole moment Q of +547 mb (Stone, IAEA, INDC(NDS)-0833, 2021).", "At Au the isomer shift comes out as +4.29 mm/s.", "At Au, a coarser mesh of k-points changes the quadrupole splitting by 0.02 mm/s.", "So its gradient, in 10²¹ V/m², isn't given as a value: Vzz = +0.40 at right angles to c and η = 0.84.", "By Löwdin's projections in the DFT code, Au's d orbitals hold 9.55 electrons, and dxy + dx²−y² − (dxz + dyz)/2 − dz² is +0.01, with z along the axis of Vzz. These counts move charge from anions to cations, so they compare only between sites with like neighbours, and to about 0.03 electron. A positive imbalance makes Vzz more positive, but uneven p orbitals, which aren't counted, often outweigh it.", "The isomer shift is against a source in Pt, from the density at the nucleus by a straight line that is fitted to the measured shifts of 12 sites. It misses those by nearly a fifth of their range, so the shift isn't given as a value."]}, "run_times": {"this_property": ["r²SCAN single point with electric field gradients (8 atoms, 2,592 k-points): 1.9 min on 4 vCPUs (Intel Xeon).", "r²SCAN single point with electric field gradients on a coarser k-mesh as a check (8 atoms, 1,280 k-points): 87 s on 4 vCPUs (Intel Xeon).", "r²SCAN single point (8 atoms, 640 k-points): 42 s on 4 vCPUs (AMD EPYC).", "Together these used 16 vCPU-minutes."]}}